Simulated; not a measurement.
{"formula": "Ga", "space_group": "Cmcm", "property": "electric field gradients and quadrupole couplings", "method": {"name": "r²SCAN", "program": "dft", "known_error": "In our tests on 74 crystals, 83 quadrupole couplings of various elements lay typically 10% from the measured ones, and within 25% four times in five, though small ones can be far off."}, "notes": ["The gradients are for atoms at rest. Vzz is the tensor's principal value of largest size. A coupling is the size of eQVzz/h, for the isotope's tabulated quadrupole moment Q (Stone, IAEA, INDC(NDS)-0833, 2021)."], "caution": "The crystal's structure or ground state is in some doubt; see the notes after the results.", "values": {"sites": {"Ga": {"Vzz_1e21_V_per_m2": 3.21, "asymmetry": 0.31, "Vzz_axis": "along c", "isotope": "69Ga", "quadrupole_coupling_size_MHz": 13.3, "highest_NQR_line_MHz": 6.74}}}, "measured": ["Measured on Ga (Cmce): field gradient asymmetry 0.171 (for Ga, at 285 K, by nuclear quadrupole resonance).", "Measured on Ga (Cmce): quadrupole coupling 21.648 MHz (for Ga, for ⁶⁹Ga, at 285 K, by nuclear quadrupole resonance)."], "structure": {"cell": {"a": 2.737, "b": 7.925, "c": 3.344}, "sites": [["Ga", "4c", 0, 0.1338, 0.25]], "relaxed_in": "r²SCAN", "starting_structure": "a calculated one from the Materials Project"}, "ground_state": {"method": "r²SCAN", "program": "dft", "energy_above_hull_meV_per_atom": 81, "magnetic_order": "none"}, "notes_on_the_results": {"notes": ["By Löwdin's projections, Ga's p orbital along the axis of Vzz holds 0.57 electrons, and the two across it 0.64 each on average. These counts move charge from anions to cations, so they compare only between sites with like neighbours, and to about 0.03 electron. In our tests an imbalance of under 0.2 electron followed the gradient poorly.", "The remaining notes are on the crystal's structure and ground state.", "Another structure of this formula, a measured one (COD 9008085) in space group Cmce, lies 80 meV per atom below the crystal."]}, "run_times": {"this_property": ["r²SCAN single point with electric field gradients (2 atoms, 27,600 k-points): 11 s on 16 vCPUs (AMD EPYC).", "r²SCAN single point with electric field gradients (2 atoms, 10,890 k-points): 19 s on 4 vCPUs (AMD EPYC).", "r²SCAN single point (2 atoms, 5,832 k-points): 11 s on 4 vCPUs (AMD EPYC).", "Together these used 4.9 vCPU-minutes."]}}